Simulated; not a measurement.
{"formula": "BaCuF5", "space_group": "C2/m", "property": "electric field gradients and quadrupole couplings", "method": {"name": "r²SCAN", "program": "dft", "known_error": "In our tests on 74 crystals, none a known magnet or with a U, 83 quadrupole couplings lay typically 10% from the measured ones, but small ones can be far off, and in four salts with nearly degenerate d orbitals Fe's Mössbauer splittings were mostly 1.6 to 3 times too large."}, "notes": ["The gradients are for atoms at rest. Vzz is the tensor's principal value of largest size. A coupling is the size of eQVzz/h, for the isotope's tabulated quadrupole moment Q (Stone, IAEA, INDC(NDS)-0833, 2021). A site's number counts its element's sites in the structure's order.", "The gradients are those of the magnetic state, whose order, uneven filling of the orbitals or slight distortion can give a site a gradient or an asymmetry that the structure's symmetry forbids. Where it makes a site's atoms differ, the largest is given. An NQR line leaves out the hyperfine field of that order, which would split it.", "The remaining notes are on the crystal's structure and ground state.", "r²SCAN can choose the wrong magnetic order, or give one to a crystal that really has none."], "caution": "Some of these results are doubtful; see the notes after them.", "values": {"sites": {"Ba": {"Vzz_1e21_V_per_m2": 5.2, "asymmetry": 0.98, "isotope": "137Ba", "quadrupole_coupling_size_MHz": 29.7, "highest_NQR_line_MHz": 17.0}, "Cu": {"Vzz_1e21_V_per_m2": 9.99, "asymmetry": 0.3, "Vzz_axis": "along b (towards a neighbouring F)", "isotope": "63Cu", "quadrupole_coupling_size_MHz": 53.1, "highest_NQR_line_MHz": 27.0}, "F1": {"Vzz_1e21_V_per_m2": 21.2, "asymmetry": 0.23}, "F2": {"Vzz_1e21_V_per_m2": 12.7, "asymmetry": 0.04}, "F3": {"Vzz_1e21_V_per_m2": 13.7, "asymmetry": 0.07}}}, "structure": {"cell": {"a": 8.918, "b": 3.942, "c": 5.884, "beta": 113.29}, "sites": [["Ba", "2a", 0, 0, 0], ["Cu", "2d", 0, 0.5, 0.5], ["F", "2c", 0, 0, 0.5], ["F", "4i", 0.3372, 0, 0.1781], ["F", "4i", 0.3609, 0, 0.6664]], "relaxed_in": "r²SCAN", "starting_structure": "a guess, made by putting other elements into another crystal's structure, and relaxing or resizing it with learned potentials"}, "ground_state": {"method": "r²SCAN", "program": "dft", "energy_above_hull_meV_per_atom": 25, "magnetic_order": "antiferromagnetic"}, "notes_on_the_results": {"notes": ["By Löwdin's projections, Cu's d orbitals hold 8.80 electrons, and dxy + dx²−y² − (dxz + dyz)/2 − dz² is +0.06, with z along the axis of Vzz. These counts move charge from anions to cations, so they compare only between sites with like neighbours, and to about 0.03 electron. A positive imbalance makes Vzz more positive, but uneven p orbitals, which aren't counted, often outweigh it.", "Where the asymmetry is near 1, Vzz's sign and axis say little.", "The remaining notes are on the crystal's structure and ground state.", "The crystal's relaxation began in space group C2/c with 14 atoms in the primitive cell, and ended within 0.03 Å of the higher symmetry of space group C2/m.", "Without a U, the gap in r²SCAN of a compound with moments on an open d shell can be several times too narrow."]}, "run_times": {"this_property": ["r²SCAN single point with electric field gradients (28 atoms, 120 k-points, spin-polarised): 87 s on 16 vCPUs (AMD EPYC).", "r²SCAN single point (28 atoms, 120 k-points, spin-polarised): 64 s on 16 vCPUs (AMD EPYC).", "Together these used 40 vCPU-minutes."]}}